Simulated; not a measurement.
{"formula": "Ti3W", "space_group": "Fm-3m", "property": "lattice thermal conductivity", "of": {"temperature_K": 600}, "method": {"name": "the phonons' Boltzmann equation with three-phonon, four-phonon and isotope scattering but none by electrons or spins, and wave-like tunnelling between branches, on forces from r²SCAN", "program": "The DFT code, phono3py 4.13 and FourPhonon 1.3, with our own scripts for the force constants", "known_error": "In our test on six metals, against the lattice's part in published calculations that have the electrons' scattering, three came within 15% and three were about 2 to 4 times too high, and four carbides and nitrides that we checked for their high values were 4 to 9 times too high."}, "notes": ["The conductivity is the ordered model's. Scattering by disorder is left out, so the disordered alloy's may be several times lower, above all where it mixes unlike masses.", "The conductivity is a mean over directions, for the perfect lattice as it is at 0 K, whether or not that survives to this temperature.", "The force constants were fitted to the forces in 72 randomly displaced supercells, without the long-range forces of Born charges, which need a gap.", "The forces are those of the ferromagnetic state that was calculated, at 0 K. Heat that the spins carry is left out, and so is their scattering of phonons. That scattering would lower the lattice's part, above all where the spins are disordered.", "In r²SCAN the crystal has no gap, or one of under 0.1 eV. Heat that electrons carry, which is most of a good metal's, is left out, and so is their scattering of phonons. In our test, InAs, InSb and black phosphorus, whose calculated gaps are under 0.1 eV, came within 13% of their measured conductivities. Cu, TiC and θ-TaN came within 15% of the lattice's part in published calculations that have that scattering, but W was 4 times as high. Al was about 2 to 3.5 times as high as published even without it. TiN, HfN, TaC and NbC, which were checked for their high values, were 4 to 9 times as high as published lattice parts.", "The strongest bonds set the cubic forces' share, which says little of a loosely held atom.", "The carriers' medians are weighted by the heat that each mode carries, and that of the free path needn't be the product of the other two. These medians follow whichever modes still carry the heat, so more scattering can raise them.", "Branches are counted from the lowest at each wavevector.", "The phonons' mesh has 3,375 wavevectors, and a listed mode's share of the heat is that of all its equivalent wavevectors together. The modes nearest Γ also stand for the longer waves that the mesh misses, so their shares, and those of the lowest frequencies, depend on the mesh.", "Tunnelling between branches is in the conductivity, and is left out of the shares of the heat and of the medians. Tunnelling isn't calculated again for any figure in grains, with one isotope or without four-phonon scattering.", "The grains' walls are taken to scatter every phonon.", "The heat capacity and the diffusivity too are the vibrations' alone.", "The supercells' electrons are smeared by 0.2 eV, which weakens any anomaly that comes from the Fermi surface.", "Wavevectors q are in the reciprocal axes of the conventional cell.", "The values leave out spin–orbit coupling.", "The remaining notes are on the crystal's structure and ground state.", "r²SCAN can give a metal moments that are too large, or that the real one lacks, and can choose the wrong order."], "caution": "Some of these results are doubtful; see the notes after them.", "values": {"conductivity_W_per_m_K": 3.1, "isotopically_pure_conductivity_W_per_m_K": 3.1, "conductivity_in_100_nm_grains_W_per_m_K": 2.8, "lattice_thermal_diffusivity_mm2_per_s": 1.2, "isochoric_heat_capacity_MJ_per_m3_K": 2.47, "heat_carriers": {"median_free_path_nm": 3.8, "median_speed_km_per_s": 2.1, "median_lifetime_ps": 2.4, "percent_of_heat_capacity_that_carries_half_the_heat": 9.9}, "frequency_below_which_heat_is_carried_cm-1": {"50%": 76, "90%": 181}, "percent_of_heat_by_frequency_cm-1": {"0 to 25": 4, "25 to 50": 19, "50 to 75": 26, "75 to 100": 20, "100 to 125": 13, "125 to 150": 5, "150 to 175": 2, "175 to 200": 4, "200 to 225": 4, "over 225": 3}, "percent_of_heat_by_branch": {"1": 16, "2": 24, "3": 24, "4": 10, "5": 7, "6": 8, "7 to 12": 11}, "modes_that_carry_the_most_heat": [{"branch": 3, "at": "q = (1/15, 1/15, 1/15)", "equivalent_wavevectors": 8, "frequency_cm-1": 29, "speed_km_per_s": 4.6, "lifetime_ps": 24, "percent_of_heat": 4.9}, {"branch": 3, "at": "q = (2/15, 0, 0)", "equivalent_wavevectors": 6, "frequency_cm-1": 33, "speed_km_per_s": 4.4, "lifetime_ps": 21, "percent_of_heat": 2.8}, {"branch": 3, "at": "q = (1/5, 1/15, 1/15)", "equivalent_wavevectors": 24, "frequency_cm-1": 51, "speed_km_per_s": 3.7, "lifetime_ps": 5.9, "percent_of_heat": 1.7}, {"branch": 3, "at": "q = (2/15, 2/15, 0)", "equivalent_wavevectors": 12, "frequency_cm-1": 45, "speed_km_per_s": 3.9, "lifetime_ps": 7.8, "percent_of_heat": 1.4}, {"branch": 2, "at": "q = (1/3, 1/5, 1/15)", "equivalent_wavevectors": 48, "frequency_cm-1": 39, "speed_km_per_s": 2.3, "lifetime_ps": 3.6, "percent_of_heat": 0.7}, {"branch": 1, "at": "q = (1/15, 1/15, 1/15)", "equivalent_wavevectors": 8, "frequency_cm-1": 11, "speed_km_per_s": 1.8, "lifetime_ps": 23, "percent_of_heat": 0.7}, {"branch": 2, "at": "q = (1/15, 1/15, 1/15)", "equivalent_wavevectors": 8, "frequency_cm-1": 11, "speed_km_per_s": 1.8, "lifetime_ps": 23, "percent_of_heat": 0.7}, {"branch": 2, "at": "q = (2/5, 4/15, 2/15)", "equivalent_wavevectors": 48, "frequency_cm-1": 49, "speed_km_per_s": 2.5, "lifetime_ps": 3.0, "percent_of_heat": 0.7}], "heat_capacity_weighted_anharmonic_linewidth_percent_of_frequency": 4.1, "cubic_forces_at_classical_thermal_displacements_percent_of_harmonic": 23, "four_phonon_percent_of_heat_carrying_phonons_scattering": 10, "tunnelling_percent_of_conductivity": 11}, "structure": {"cell": {"a": 6.418}, "sites": [["Ti", "4a", 0, 0, 0], ["Ti", "8c", 0.25, 0.25, 0.25], ["W", "4b", 0.5, 0.5, 0.5]], "relaxed_in": "r²SCAN", "starting_structure": "an ordered model of a disordered alloy, made by putting other elements into a structure from the Materials Project or the Crystallography Open Database and relaxing it with the learned potential PET-OMat"}, "ground_state": {"method": "r²SCAN", "program": "dft", "energy_above_hull_meV_per_atom": 81, "magnetic_order": "ferromagnetic"}, "notes_on_the_results": {"notes": ["The conductivity would be 10% higher without four-phonon scattering, and 1% lower in the relaxation-time approximation.", "Our own correction for the longest sound waves, which phono3py's mesh samples poorly, gives 4% of the conductivity.", "At 600 K its phonons are strongly damped. Heat then also shifts their frequencies, which is left out, and can change the value by a third or more.", "The fitted force constants give no imaginary phonon.", "Its harmonic spectrum, by frozen waves, leaves it unsettled whether any mode is imaginary.", "The remaining notes are on the crystal's structure and ground state.", "Another structure of this formula, one from Alexandria in space group P2_1/m, lies 12 meV per atom below the crystal."]}, "run_times": {"this_property": ["Drawing of randomly displaced supercells: 1 s on 4 vCPUs (Intel Xeon).", "r²SCAN single point, 76 runs (spin-polarised): from 21 s (16 atoms, 72 k-points) to 3.6 min (24 atoms, 72 k-points) on 16 vCPUs, summing to 90 min.", "phono3py and FourPhonon, phonon Boltzmann transport with three-phonon scattering and randomly sampled four-phonon processes, after a fit of force constants to given forces (4 atoms, 3,375 three-phonon q-points): 1.9 min on 16 vCPUs (AMD EPYC).", "Together these used 24 vCPU-hours."]}}